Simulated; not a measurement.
{"formula": "MgFeF5", "space_group": "P2_1/c", "property": "phonon spectrum", "method": {"name": "harmonic phonons by finite displacements in r²SCAN+U", "program": "The DFT code for the forces and phonopy 4.13 for the interpolation, with our own scripts for the force constants and sums", "known_error": "In our tests of r²SCAN on magnetic insulators, mostly with a U, the highest optical frequency at Γ, without any longitudinal shift, was typically 1% from the measured one and at worst 35% (17 crystals), and the entropy, which lacks the spins' part, up to 22% too low (4)."}, "notes": ["The force constants are from frozen waves at 8 distinct wavevectors, on a superlattice that is at least 10 Å across.", "The LO–TO splitting is from Born charges and ε∞ found by perturbation theory with PBEsol+U, on the crystal as relaxed in PBEsol+U, with a U of 3.5 eV on Fe, so the longitudinal modes and the highest frequency are less sure than the rest.", "The optical frequencies at Γ are without the shift of the longitudinal modes.", "The sums over the modes are given whether or not the crystal survives to each temperature, and leave out anharmonicity, thermal expansion and the spins' part.", "An instability between the calculated wavevectors could be missed, as could a weak one to a uniform strain.", "The Debye temperature is that of a Debye spectrum with the same mean frequency, and can lie far from the usual one, which rests on the sound waves.", "The dispersion's lines are in the reciprocal axes of the conventional cell, and run from Γ up to the wave that doubles the primitive cell. A point with * is interpolated, which is least sure for the lowest branches, and can make a real mode imaginary. At ζ = 0 the longitudinal modes have their shift for that direction.", "Wavevectors q are in the reciprocal axes of the conventional cell.", "The remaining notes are on the crystal's structure and ground state.", "In our tests on five chlorides and bromides, the gap in r²SCAN with a U was up to 1.5 eV too narrow. We have tested no fluoride, whose gap may be several eV too narrow.", "r²SCAN+U can choose the wrong magnetic order, or give one to a crystal that really has none."], "structure": {"cell": {"a": 5.053, "b": 9.605, "c": 7.423, "beta": 109.14}, "sites": [["Mg", "4e", 0.0217, 0.0136, 0.2222], ["Fe", "4e", 0.3953, 0.2388, 0.6238], ["F", "4e", 0.0915, 0.1138, 0.6109], ["F", "4e", 0.1425, 0.1075, 1.0093], ["F", "4e", 0.291, 0.6415, 0.3376], ["F", "4e", 0.3298, 0.1797, 0.3563], ["F", "4e", 0.3649, 0.5911, 0.7709]], "relaxed_in": "r²SCAN+U (U = 2.5 eV on Fe)", "starting_structure": "a calculated one from the Materials Project"}, "values": {"has_imaginary_modes": false, "highest_frequency_cm-1": 705, "optical_frequencies_at_gamma_cm-1": [81, 86, 88, 90, 110, 113, 118, 120, 126, 132, 134, 136, 136, 139, 143, 162, 166, 168, 172, 172, 174, 175, 181, 182, 197, 201, 204, 205, 212, 216, 223, 230, 236, 238, 238, 243, 243, 244, 268, 269, 269, 272, 277, 282, 294, 304, 310, 320, 328, 329, 337, 354, 358, 363, 367, 383, 388, 390, 403, 410, 415, 425, 430, 447, 459, 466, 469, 470, 486, 512, 516, 533, 540, 559, 560, 562, 611, 615, 621, 659, 663], "highest_longitudinal_frequency_at_gamma_cm-1": 705, "frequencies_at_zone_boundary_cm-1": {"q = (1/2, 1/2, 1/2)": [46, 46, 94, 94, 98, 98, 114, 114, 120, 120, 121, 121, 135, 135, 151, 151, 153, 153, 161, 161, 167, 167, 172, 172, 193, 193, 195, 195, 207, 207, 211, 211, 223, 223, 228, 228, 237, 237, 247, 247, 257, 257, 259, 259, 271, 271, 275, 275, 316, 316, 321, 321, 343, 343, 344, 344, 371, 371, 377, 377, 419, 419, 421, 421, 436, 436, 440, 440, 473, 473, 492, 492, 542, 542, 546, 546, 566, 566, 590, 590, 636, 636, 636, 636], "q = (1/2, 0, 1/2)": [52, 52, 92, 92, 96, 96, 113, 113, 119, 119, 127, 127, 137, 137, 138, 138, 150, 150, 159, 159, 173, 173, 186, 186, 187, 187, 193, 193, 204, 204, 215, 215, 221, 221, 222, 222, 238, 238, 244, 244, 253, 253, 264, 264, 269, 269, 298, 298, 313, 313, 317, 317, 329, 329, 351, 351, 358, 358, 388, 388, 401, 401, 436, 436, 442, 442, 451, 451, 458, 458, 503, 503, 525, 525, 560, 560, 567, 567, 577, 577, 632, 632, 647, 647], "q = (0, 1/2, 0)": [54, 54, 71, 71, 83, 83, 93, 93, 110, 110, 122, 122, 130, 130, 138, 138, 151, 151, 157, 157, 168, 168, 174, 174, 185, 185, 187, 187, 208, 208, 211, 211, 219, 219, 230, 230, 236, 236, 249, 249, 254, 254, 264, 264, 283, 283, 291, 291, 311, 311, 324, 324, 333, 333, 373, 373, 378, 378, 384, 384, 400, 400, 414, 414, 421, 421, 452, 452, 468, 468, 479, 479, 515, 515, 534, 534, 564, 564, 607, 607, 631, 631, 682, 682], "q = (0, 0, 1/2)": [64, 64, 72, 72, 94, 94, 101, 101, 112, 112, 118, 118, 120, 120, 133, 133, 138, 138, 154, 154, 160, 160, 167, 167, 192, 192, 198, 198, 211, 211, 220, 220, 226, 226, 240, 240, 243, 243, 245, 245, 262, 262, 273, 273, 287, 287, 295, 295, 314, 314, 321, 321, 334, 334, 346, 346, 370, 370, 379, 379, 390, 390, 414, 414, 432, 432, 455, 455, 474, 474, 486, 486, 531, 531, 543, 543, 566, 566, 603, 603, 616, 616, 659, 659], "q = (0, 1/2, 1/2)": [65, 65, 90, 90, 94, 94, 98, 98, 113, 113, 116, 116, 125, 125, 128, 128, 142, 142, 146, 146, 159, 159, 171, 171, 196, 196, 200, 200, 210, 210, 211, 211, 228, 228, 229, 229, 244, 244, 246, 246, 262, 262, 282, 282, 285, 285, 292, 292, 310, 310, 322, 322, 339, 339, 352, 352, 369, 369, 377, 377, 397, 397, 413, 413, 430, 430, 455, 455, 469, 469, 475, 475, 529, 529, 530, 530, 592, 592, 592, 592, 634, 634, 652, 652], "q = (1/2, 0, 0)": [70, 85, 87, 97, 99, 99, 104, 107, 110, 111, 119, 119, 128, 129, 134, 141, 143, 149, 156, 159, 167, 174, 175, 178, 187, 197, 201, 206, 206, 207, 209, 213, 217, 222, 224, 227, 228, 228, 242, 245, 246, 247, 252, 260, 269, 275, 281, 286, 314, 315, 318, 320, 327, 343, 347, 361, 372, 374, 377, 386, 397, 413, 418, 419, 445, 450, 457, 464, 468, 478, 493, 516, 525, 542, 542, 560, 560, 561, 564, 571, 620, 631, 640, 665], "q = (1/2, 1/2, 0)": [79, 79, 88, 88, 103, 103, 107, 107, 117, 117, 122, 122, 131, 131, 139, 139, 146, 146, 159, 159, 174, 174, 180, 180, 192, 192, 194, 194, 199, 199, 209, 209, 219, 219, 228, 228, 237, 237, 243, 243, 250, 250, 256, 256, 265, 265, 279, 279, 288, 288, 321, 321, 337, 337, 366, 366, 379, 379, 397, 397, 404, 404, 418, 418, 444, 444, 459, 459, 462, 462, 495, 495, 533, 533, 553, 553, 564, 564, 582, 582, 624, 624, 646, 646]}, "dispersion_cm-1": {"(ζ, 0, 0)": {"ζ = 0": [0, 0, 0, 81, 86, 88, 90, 110, 113, 118, 120, 126, 132, 135, 135, 136, 139, 143, 162, 166, 168, 172, 172, 174, 175, 181, 184, 198, 201, 204, 205, 212, 216, 227, 236, 238, 238, 240, 243, 244, 258, 268, 269, 269, 277, 277, 282, 304, 304, 310, 321, 328, 329, 347, 354, 358, 363, 367, 384, 388, 390, 410, 414, 415, 426, 430, 447, 459, 466, 469, 470, 486, 516, 533, 540, 547, 560, 562, 609, 611, 615, 621, 663, 706], "ζ = 1/4*": [45, 74, 83, 88, 90, 98, 103, 108, 116, 117, 117, 120, 123, 133, 140, 143, 146, 148, 154, 160, 166, 170, 171, 174, 184, 184, 190, 198, 200, 208, 212, 214, 222, 223, 224, 233, 239, 240, 240, 242, 250, 256, 262, 268, 269, 273, 281, 290, 297, 300, 307, 325, 330, 347, 348, 374, 375, 378, 392, 393, 400, 402, 410, 426, 437, 442, 444, 458, 465, 471, 482, 494, 517, 527, 542, 553, 564, 567, 593, 602, 620, 625, 640, 687], "ζ = 1/2": [70, 85, 87, 97, 99, 99, 104, 107, 110, 111, 119, 119, 128, 129, 134, 141, 143, 149, 156, 159, 167, 174, 175, 178, 187, 197, 201, 206, 206, 207, 209, 213, 217, 222, 224, 227, 228, 228, 242, 245, 246, 247, 252, 260, 269, 275, 281, 286, 314, 315, 318, 320, 327, 343, 347, 361, 372, 374, 377, 386, 397, 413, 418, 419, 445, 450, 457, 464, 468, 478, 493, 516, 525, 542, 542, 560, 560, 561, 564, 571, 620, 631, 640, 665]}, "(0, ζ, 0)": {"ζ = 0": [0, 0, 0, 81, 86, 88, 90, 110, 113, 118, 120, 126, 132, 135, 135, 136, 139, 143, 163, 168, 172, 172, 174, 175, 179, 181, 182, 197, 201, 204, 209, 212, 216, 223, 230, 238, 238, 238, 243, 243, 266, 268, 269, 272, 277, 281, 283, 294, 304, 315, 321, 328, 329, 337, 358, 363, 367, 378, 383, 388, 401, 403, 410, 415, 425, 431, 447, 459, 466, 470, 478, 486, 512, 516, 540, 540, 559, 560, 595, 611, 621, 659, 663, 686], "ζ = 1/4*": [27, 41, 54, 76, 81, 83, 87, 105, 111, 116, 119, 127, 128, 132, 138, 142, 143, 147, 164, 165, 167, 170, 172, 177, 179, 183, 189, 193, 194, 207, 211, 214, 217, 224, 225, 235, 237, 239, 241, 253, 256, 262, 263, 274, 280, 281, 287, 297, 300, 318, 319, 328, 330, 337, 363, 369, 372, 378, 383, 386, 403, 406, 407, 411, 426, 430, 445, 458, 465, 474, 475, 484, 513, 516, 536, 537, 562, 563, 598, 617, 617, 646, 674, 686], "ζ = 1/2": [54, 54, 71, 71, 83, 83, 93, 93, 110, 110, 122, 122, 130, 130, 138, 138, 151, 151, 157, 157, 168, 168, 174, 174, 185, 185, 187, 187, 208, 208, 211, 211, 219, 219, 230, 230, 236, 236, 249, 249, 254, 254, 264, 264, 283, 283, 291, 291, 311, 311, 324, 324, 333, 333, 373, 373, 378, 378, 384, 384, 400, 400, 414, 414, 421, 421, 452, 452, 468, 468, 479, 479, 515, 515, 534, 534, 564, 564, 607, 607, 631, 631, 682, 682]}, "(0, 0, ζ)": {"ζ = 0": [0, 0, 0, 81, 86, 88, 90, 111, 113, 118, 120, 126, 132, 135, 135, 136, 139, 143, 162, 166, 168, 172, 172, 175, 181, 182, 197, 201, 202, 204, 205, 212, 216, 225, 235, 236, 238, 238, 243, 244, 249, 268, 269, 269, 277, 282, 282, 304, 310, 316, 321, 328, 329, 345, 354, 358, 363, 367, 385, 388, 390, 406, 410, 415, 430, 447, 459, 465, 466, 469, 486, 502, 516, 533, 540, 559, 560, 560, 562, 611, 615, 621, 663, 668], "ζ = 1/4*": [34, 37, 65, 79, 90, 96, 96, 106, 110, 113, 115, 119, 124, 129, 131, 137, 137, 149, 156, 160, 161, 164, 166, 175, 182, 187, 198, 199, 205, 211, 213, 213, 226, 234, 235, 237, 239, 243, 245, 249, 260, 264, 266, 273, 277, 280, 290, 303, 310, 315, 323, 325, 328, 341, 346, 355, 363, 372, 381, 386, 393, 399, 410, 414, 426, 448, 449, 463, 468, 476, 483, 496, 522, 534, 541, 548, 563, 564, 580, 613, 615, 619, 659, 665], "ζ = 1/2": [64, 64, 72, 72, 94, 94, 101, 101, 112, 112, 118, 118, 120, 120, 133, 133, 138, 138, 154, 154, 160, 160, 167, 167, 192, 192, 198, 198, 211, 211, 220, 220, 226, 226, 240, 240, 243, 243, 245, 245, 262, 262, 273, 273, 287, 287, 295, 295, 314, 314, 321, 321, 334, 334, 346, 346, 370, 370, 379, 379, 390, 390, 414, 414, 432, 432, 455, 455, 474, 474, 486, 486, 531, 531, 543, 543, 566, 566, 603, 603, 616, 616, 659, 659]}}, "density_of_states": {"bin_width_cm-1": 40, "percent_of_modes": [0, 3, 10, 11, 10, 11, 10, 6, 6, 6, 6, 6, 2, 5, 4, 3, 2, 0]}, "mean_frequency_cm-1": 299, "mean_frequency_by_element_cm-1": {"Mg": 318, "Fe": 285, "F": 299}, "debye_temperature_of_the_mean_frequency_K": 574, "widest_gap_cm-1": 0, "zero_point_energy_meV_per_atom": 55.7, "vibrational_free_energy_meV_per_atom": {"50 K": 55, "100 K": 54, "200 K": 43, "298 K": 24, "600 K": -72, "1000 K": -257}, "vibrational_entropy_J_per_K_mol_atoms": {"50 K": 1.4, "100 K": 5.6, "200 K": 14.8, "298 K": 22.3, "600 K": 38.0, "1000 K": 50.3}, "isochoric_heat_capacity_J_per_K_mol_atoms": {"50 K": 3.3, "100 K": 9.4, "200 K": 17.1, "298 K": 20.5, "600 K": 23.6, "1000 K": 24.5}, "isochoric_specific_heat_at_298_K_J_per_g_K": 0.82, "mean_on_site_force_constant_N_per_m": {"Mg": 169, "Fe": 352, "F": 131}, "rms_displacement_along_one_axis_at_298_K_Å": {"Mg": 0.092, "Fe": 0.075, "F": 0.116}, "rms_displacement_along_one_axis_at_0_K_Å": {"Mg": 0.054, "Fe": 0.039, "F": 0.065}, "rms_displacement_by_axis_at_298_K_Å": {"Mg": {"a": 0.084, "b": 0.084, "c": 0.106}, "Fe": {"a": 0.075, "b": 0.072, "c": 0.076}, "F": {"a": 0.111, "b": 0.108, "c": 0.127}}}, "ground_state": {"method": "r²SCAN+U", "program": "dft", "energy_above_hull_meV_per_atom": 59, "magnetic_order": "antiferromagnetic"}, "notes_on_the_results": {"notes": ["The zone's boundary is listed only where a wave doubles the cell. The softest mode there has 71% of its kinetic energy on F and 20% on Mg. F moves furthest.", "The spectrum has no gap wider than 6 cm⁻¹.", "The forces are those of its calculated antiferromagnetic order at 0 K."]}, "run_times": {"this_property": ["r²SCAN+U single point, 190 runs (spin-polarised): from 12 s (28 atoms, 48 k-points) to 2.1 min (56 atoms, 24 k-points) on 16 vCPUs, summing to 3.5 h.", "PBEsol+U single point (28 atoms, 36 k-points, spin-polarised): 65 s on 4 vCPUs (Intel Xeon).", "PBEsol+U single point (28 atoms, 108 k-points, spin-polarised): 43 s on 16 vCPUs (Intel Xeon).", "PBEsol+U relaxation (28 atoms, 36 k-points, spin-polarised, 5 steps): 35 s on 16 vCPUs (Intel Xeon).", "PBEsol+U single point with band energies, 2 runs (28 atoms, 108 k-points, spin-polarised): 62 s (bands at 42 k-points) and 88 s (bands at 77 k-points) on 16 vCPUs (Intel Xeon).", "PBEsol+U DFPT permittivity and Born charges with their ground state (28 atoms, 36 k-points, further k-points of its own for the field's response, spin-polarised): 86 s on 16 vCPUs (Intel Xeon).", "phonopy, phonon spectrum and thermal properties from given force constants (28 atoms): 11 s on 4 vCPUs (AMD EPYC).", "phonopy, phonon density of states from given force constants (28 atoms): 5 s on 4 vCPUs (AMD EPYC).", "phonopy, phonon dispersion from given force constants (28 atoms): 3 s on 4 vCPUs (AMD EPYC).", "Together these used 57 vCPU-hours."]}}